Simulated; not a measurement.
{"formula": "MgCuAl3", "space_group": "Pnma", "property": "relaxed structure and formation energy", "method": {"name": "r²SCAN", "program": "dft", "known_error": "On alloys and other crystals with few anions or none in our tests, it missed measured formation enthalpies by 0.05 eV per atom and volumes by 1.5% on average. Its competing phases and elements may have used any of our builds. Put on one zero, their energies agreed within 0.13 meV per atom in nine of ten, but about one magnetic run in fifty ended in another state."}, "notes": ["A learned potential took the relaxation's first steps, and DFT finished it. No distortion of lower symmetry was looked for, except any that an order of spins or orbitals brings, so the crystal may be unstable against one.", "The hull is built from a list of measured and predicted phases of these elements, in the same method. Most of those were relaxed by a learned potential and then loosely by DFT, which in a few left the potential's cell as it was.", "In our tests the cohesive energies of 22 transition metals missed by 0.4 eV per atom on average, and a compound carries its elements' errors in proportion.", "The states at the Fermi level are averaged over about 0.1 eV.", "A label such as Al1 counts that element's sites, in the structure's order.", "The formation energy is relative to hcp Mg, fcc Cu and fcc Al.", "Our list of phases has no other structure of this formula, so none was compared."], "structure": {"cell": {"a": 7.998, "b": 3.879, "c": 10.824}, "sites": [["Mg", "4c", 0.1648, 0.25, 0.0137], ["Cu", "4c", 0.1429, 0.25, 0.63], ["Al", "4c", 0.0483, 0.25, 0.4137], ["Al", "4c", 0.3317, 0.25, 0.2832], ["Al", "4c", 0.4219, 0.25, 0.7151]], "relaxed_in": "r²SCAN", "before_relaxation": {"source": "a calculated one from the Alexandria database", "space_group": "Pnma", "cell": {"a": 8.056, "b": 3.853, "c": 11.05}, "sites": [["Mg", "4c", 0.1637, 0.25, 0.0119], ["Cu", "4c", 0.1429, 0.25, 0.6306], ["Al", "4c", 0.0512, 0.25, 0.4144], ["Al", "4c", 0.3312, 0.25, 0.2846], ["Al", "4c", 0.4229, 0.25, 0.7135]]}}, "values": {"formation_energy_eV_per_atom": -0.113, "energy_above_hull_meV_per_atom": 41, "cohesive_energy_eV_per_atom": 3.39, "band_gap_eV": 0.0, "states_at_fermi_level_per_eV_per_atom": 0.26, "unenhanced_sommerfeld_coefficient_mJ_per_K2_per_mol_of_atoms": 0.61, "density_g_per_cm3": 3.34, "volume_Å3_per_atom": 16.79, "magnetic_order": "none", "dimensions_of_bonding": 3, "is_polar": false, "nearest_neighbours_Å": {"Cu–Al": 2.41, "Mg–Cu": 2.78}, "neighbours": {"Mg": "2 Cu at 2.78 Å, 10 Al at 3.00 to 3.45 Å and 2 Mg at 3.29 Å", "Cu": "7 Al at 2.41 to 2.56 Å and 2 Mg at 2.78 Å", "Al1": "3 Cu (1 at 2.46 and 2 at 2.51 Å), 6 Al at 2.67 to 2.90 Å and 3 Mg (1 at 3.17 and 2 at 3.19 Å) [distorted cuboctahedron]", "Al2": "2 Cu at 2.56 Å, 6 Al at 2.67 to 2.90 Å and 4 Mg (2 at 3.16, 1 at 3.21 and 1 at 3.45 Å)", "Al3": "2 Cu at 2.41 and 2.44 Å (159° apart), 6 Al (2 at 2.76 and 4 at 2.90 Å) and 3 Mg (2 at 3.00 and 1 at 3.15 Å)"}, "shortest_distances_of_other_pairs_Å": {"Cu–Cu": 3.88}, "lowest_mixture_of_other_formulas": [{"formula": "MgCuAl2", "space_group": "Cmcm", "share_of_atoms": 0.8, "formation_energy_eV_per_atom": -0.192, "structure_is_from": "the Materials Project"}, {"formula": "Al", "share_of_atoms": 0.2}], "energy_above_that_mixture_meV_per_atom": 41}, "notes_on_the_results": {"notes": ["The relaxed crystal is itself among the listed phases, one from Alexandria.", "No moments survive from a start with parallel spins."]}, "run_times": {"relaxation_and_ground_state": ["The learned potential PET-MAD, first guess at the structure, which DFT may not use (20 atoms): 15 s on 4 vCPUs (AMD EPYC).", "r²SCAN single point, 2 runs (20 atoms): 11 s (120 k-points, light settings) and 16 s (36 k-points, spin-polarised) on 4 vCPUs (AMD EPYC).", "r²SCAN single point, 2 runs (20 atoms): 10 s (120 k-points, spin-polarised, light settings) and 13 s (280 k-points) on 16 vCPUs (AMD EPYC).", "r²SCAN relaxation, 2 runs (20 atoms): 13 s (120 k-points, 6 steps) and 19 s (280 k-points, 4 steps) on 16 vCPUs (AMD EPYC).", "r²SCAN single point with band energies (20 atoms, 144 k-points, bands at 150 k-points): 14 s on 16 vCPUs (AMD EPYC).", "Together these used 21 vCPU-minutes."]}}